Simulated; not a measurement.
{"formula": "Zn2GeSe4", "space_group": "I-42m", "property": "large polarons", "method": {"name": "r²SCAN, by Fröhlich's model and Feynman's solution of it, from the band masses, the Born charges and the vibrations at Γ", "program": "dft", "known_error": "In our tests on six simple semiconductors and halides, the electrons' coupling lay within 20% of the value that follows from measurements in five (listed by Devreese, arXiv:cond-mat/0004497) and was half of it in CuCl (whose measured phonon we took from memory), and holes, edges of d or f bands and compounds of Pb, Bi or Po weren't tested."}, "notes": ["Spin–orbit coupling is left out. Where an edge is made of the levels of Se, other than s levels, it can change that carrier's mass severalfold, and the other values change with the mass.", "Masses are in electron masses, at the polar phonons' energy from each band edge, and α is the Fröhlich coupling. The model leaves out short-range forces, which can trap a carrier whatever its α.", "Here k is in the reciprocal vectors of the cell that is given.", "The remaining notes are on the crystal's structure and ground state.", "The gap in r²SCAN is typically 20 to 30% too narrow, by our tests."], "values": {"electron_frohlich_coupling": 0.476, "electron_polaron_binding_meV": 13, "electron_polaron_mass_m_e": 0.25, "hole_frohlich_coupling": null, "hole_polaron_binding_meV": null, "hole_polaron_mass_m_e": null, "mean_longitudinal_polar_phonon_meV": 27}, "structure": {"cell": {"a": 5.699, "c": 10.571}, "sites": [["Zn", "4d", 0, 0.5, 0.25], ["Ge", "2a", 0, 0, 0], ["Se", "8i", 0.2484, 0.2484, 0.3833]], "relaxed_in": "r²SCAN", "starting_structure": "a calculated one from the Materials Project"}, "ground_state": {"method": "r²SCAN", "program": "dft", "energy_above_hull_meV_per_atom": 10, "magnetic_order": "none"}, "notes_on_the_results": {"notes": ["ε∞ is 6.70 and ε₀ is 9.51, and 1/ε∞ − 1/ε₀, as a mean over directions, is 0.0441. The longitudinal polar modes that screen most lie between 12 and 36 meV.", "Electrons, at Γ: the conductivity mass is 0.23, and α uses ⟨√m⟩² = 0.22. Summed over the polar modes, α is 0.48, and with a mean phonon of 27 meV the length √(ħ/2mω) is 25.0 Å. The polaron is bound by 13.0 meV, and its mass is 0.25. Another valley at the zone-boundary point k = (0.5, 0.5, 0), 0.08 eV further from the gap, is left out.", "Holes, at Γ: the conductivity mass is 0.85, and α uses ⟨√m⟩² = 1.2. Summed over the polar modes, α is 1.10, and with a mean phonon of 27 meV the length √(ħ/2mω) is 11.0 Å. The polaron is bound by 30.0 meV, and its mass is 1.1. With the band's anisotropy, the coupling adds to the polaron's mass, to first order, as α = 1.54 would in a round band. By direction and band, the masses run from about 0.23 to 6.4 or more, so one mass stands for them only roughly. The conductivity mass and the polaron's mass are unsure, since they depend on how the band is interpolated and averaged between the calculated directions. Another valley at the zone-boundary point k = (0.5, 0.5, 0), 0.14 eV further from the gap, is left out. None of these numbers for the holes counts as a value, since in some directions their band turns back short of the energy at which its mass is fitted, so that the fitted masses jump from one direction to the next.", "Each band within 0.12 eV of an edge is calculated out to 0.4 Å⁻¹ from it, and interpolated smoothly between the calculated directions. The conductivity mass is from the carriers' mean squared speed in those bands, by Boltzmann's weights. Their kT is set to two fifths of the phonons' energy, so that a parabolic band's current would be carried at that energy.", "For the coupling and the range of masses, a band is taken as a parabola in each direction, which understates α and the polaron's mass where it flattens further out. Where it doesn't reach the phonons' energy, the parabola is fitted where it comes nearest to that, and is rough. In the coupling, a split-off band counts by its Boltzmann factor at 300 K, or is left out if it's over 0.04 eV away and flat in some direction. A polaron's mass is the conductivity mass times the factor that Feynman's whole solution gives for the ellipsoid that best fits its band."]}, "run_times": {"this_property": ["r²SCAN DFPT Γ-point phonons, permittivity and Born charges with their ground state (7 atoms, 5×5×5 k-mesh, further k-points of its own for the field's response): 51 s on 4 vCPUs (AMD EPYC 9R45).", "r²SCAN single point with band energies, 5 runs (7 atoms, 75 k-points): from 9 s (bands at 8 k-points) to 19 s (bands at 49 k-points) on 4 vCPUs, summing to 66 s.", "r²SCAN single point with band energies (7 atoms, 75 k-points, bands at 169 k-points): 40 s on 4 vCPUs (Intel Xeon).", "Together these used 10 vCPU-minutes."]}}